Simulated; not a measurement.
{"formula": "NaBa2Nb5O15", "space_group": "P4bm", "property": "Bader charges", "method": {"name": "r²SCAN, with Bader's analysis of the density", "program": "our DFT code", "known_error": "In our tests on over 100 crystals, our DFT code's and VASP's mean charges of an element differed by 0.01 e in the median, and by about 0.3 e at most, in perchlorates, where our DFT code's match a calculation with all the electrons."}, "notes": ["Sites are numbered by element in the order of the structure's list, and are given only where an element's atoms differ by 0.05 e or more.", "A Bader charge is not an oxidation state: in a salt it's usually smaller, and in an alloy it also counts how the atoms share the space.", "Our own script averages the atoms' charges, and gives any maximum of the density on a bond between two like atoms of a non-metal or metalloid to those atoms.", "The remaining notes are on the crystal's structure and ground state.", "In a wide-gap oxide of Ti, V, Nb, Ta, Mo or W, the gap in r²SCAN is typically 0 to 15% below the measured edge of absorption, by our tests."], "structure": {"cell": {"a": 12.474, "c": 4.058}, "sites": [["Na", "2a", 0, 0, 0.0049], ["Ba", "4c", 0.1715, 0.6715, 0.0534], ["Nb", "2b", 0.5, 0, 0.5399], ["Nb", "8d", 0.0751, 0.2087, 0.5444], ["O", "2b", 0.5, 0, 0.089], ["O", "4c", 0.2818, 0.7818, 0.5872], ["O", "8d", 0.0063, 0.6566, 0.5958], ["O", "8d", 0.0687, 0.8586, 0.6045], ["O", "8d", 0.0774, 0.2048, 0.0937]], "relaxed_in": "r²SCAN", "starting_structure": "a calculated one from the Materials Project"}, "values": {"mean_charges_e": {"Na": 0.91, "Ba": 1.66, "Nb": 2.88, "O": -1.24}, "charges_of_unlike_sites_e": {"O1": -1.19, "O2": -1.29, "O3": -1.26, "O4": -1.26, "O5": -1.2}, "mean_basin_volumes_Å3": {"Na": 8.8, "Ba": 23.7, "Nb": 9.0, "O": 14.3}}, "ground_state": {"method": "r²SCAN", "program": "our DFT code", "energy_above_hull_meV_per_atom": 12, "magnetic_order": "none"}, "run_times": {"this_property": ["Our DFT code, r²SCAN single point with Bader charges (46 atoms, 81 k-points): 44 s on 16 vCPUs (AMD EPYC)."]}}